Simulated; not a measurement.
{"material": "amorphous Si₂₂In₁₇Te₆₁", "nominal_atomic_percent": {"In": 17.0, "Si": 22.0, "Te": 61.0}, "how_its_cells_were_made": "A learned potential (a NEP) cooled 6 melts of about 100 atoms (starting temperature 1200 K) at 0.7 K/ps, under 0.3 GPa, and another, PET-MAD, annealed them. VASP, in r²SCAN+rVV10 without spin, then relaxed each glass's atoms and volume at 0 K. The melts were cooled under a load, which was chosen to bring six trial glasses near their measured densities. So fast a quench leaves more disorder than a real glass has, and the composition may really crystallise or unmix.", "cell": "Number 4 of 6. One cell's values scatter about the glass's.", "atoms_in_the_cell": {"In": 16, "Si": 22, "Te": 60}, "structure": {"method": "A learned potential's quench, last relaxed in r²SCAN+rVV10 by our DFT code.", "cubic_cell_side_angstrom": 15.198, "positions_angstrom": {"In": [[3.51, 5.42, 0.49], [5.92, 4.44, 9.38], [9.45, 2.81, 9.56], [12.24, 2.6, 0.55], [13.71, 6.53, 5.67], [2.93, 12.52, 6.98], [8.76, 10.23, 7.68], [3.57, 2.98, 3.31], [6.5, 8.74, 13.57], [1.48, 13.58, 3.6], [6.07, 15.0, 4.62], [15.19, 10.18, 5.72], [1.45, 1.54, 0.63], [0.09, 11.75, 9.59], [10.18, 0.89, 3.61], [12.23, 0.61, 8.62]], "Si": [[7.32, 6.49, 1.95], [2.98, 3.98, 11.95], [6.44, 2.02, 11.79], [13.59, 4.47, 8.9], [7.63, 3.92, 3.87], [11.29, 12.22, 10.16], [9.89, 8.66, 15.09], [1.67, 10.34, 1.61], [12.34, 6.27, 0.68], [11.23, 14.06, 1.09], [5.62, 10.84, 8.98], [9.3, 7.8, 2.0], [9.81, 12.25, 1.6], [2.19, 4.57, 9.78], [3.49, 14.9, 13.03], [2.73, 9.78, 13.72], [9.4, 10.96, 14.88], [7.87, 12.78, 2.79], [9.22, 9.39, 3.71], [10.76, 11.9, 13.2], [14.87, 3.23, 7.39], [3.14, 13.12, 11.46]], "Te": [[5.36, 7.63, 0.86], [2.49, 9.56, 3.96], [1.01, 8.52, 15.17], [2.67, 5.64, 3.16], [5.47, 12.49, 10.93], [6.96, 10.49, 3.41], [4.14, 2.64, 0.56], [3.38, 10.04, 8.18], [9.8, 0.99, 0.75], [9.75, 3.22, 5.06], [4.02, 15.01, 6.48], [8.42, 5.19, 8.58], [0.17, 12.94, 6.09], [3.81, 12.0, 4.06], [6.8, 12.17, 7.22], [11.94, 10.28, 11.65], [13.41, 3.53, 2.95], [14.64, 5.47, 1.45], [6.69, 6.19, 4.38], [13.32, 13.75, 10.36], [6.07, 14.29, 1.91], [11.46, 4.77, 14.11], [2.07, 1.59, 12.1], [7.19, 9.02, 9.71], [12.41, 8.64, 15.01], [11.0, 6.15, 2.83], [1.72, 5.46, 13.53], [9.53, 8.2, 5.88], [8.82, 7.24, 13.3], [8.73, 13.98, 4.93], [13.83, 8.61, 3.91], [1.29, 1.22, 3.5], [5.78, 2.62, 5.07], [12.64, 14.75, 3.08], [1.71, 2.39, 8.59], [1.31, 11.52, 12.42], [1.85, 13.95, 9.48], [12.57, 13.36, 14.28], [7.73, 4.04, 1.34], [7.08, 11.42, 14.13], [9.49, 0.29, 8.34], [9.42, 13.23, 11.49], [13.64, 1.34, 6.32], [8.83, 2.48, 12.31], [0.03, 5.81, 10.3], [5.65, 1.6, 9.47], [5.96, 0.16, 13.39], [14.37, 1.62, 14.25], [11.98, 6.04, 7.75], [11.1, 11.06, 3.4], [14.83, 9.33, 8.37], [5.47, 4.35, 12.4], [4.14, 8.54, 12.08], [12.32, 2.89, 10.42], [2.25, 14.16, 15.05], [3.81, 6.05, 8.58], [15.07, 12.04, 1.85], [3.84, 11.03, 0.44], [11.13, 11.76, 7.75], [0.66, 4.84, 5.77]]}}, "density": {"method": "The volume that VASP's r²SCAN+rVV10 gave after the learned potential's quench.", "known_error": "It was about 4% under the measured density in 32 chalcogenide glasses and films.", "g_per_cm3": 4.78}, "thermal_conductivity": {"method": "Calculated by the harmonic theory of Allen and Feldman, in r²SCAN+rVV10 without spin, by our plane-wave PAW DFT code. That relaxed the cell's atoms again at its volume, to 0.003 eV/Å, and found its force constants by perturbation theory, at 300 eV and Γ. They were interpolated to 4×4×4 wavevectors. The long-ranged forces of the Born charges are left out in this cell, where the filled and empty levels at that k-point, which may be a defect's, lie within 0.5 eV, and the levels there are smeared by 0.05 eV. A mode's diffusivity sums its couplings to the others by the heat flux, and we gave that sum's delta function a Gaussian's standard deviation of 0.35 meV, which is four spacings of the lower half of the modes. The modes have Bose–Einstein statistics, and the structure is frozen at every temperature. Anharmonicity, the long free paths of sound waves, any electrons' heat and a film's interfaces are left out.", "known_error": "It usually reads low, and it failed its check on changes. For about 35 chalcogenide glasses and films at room temperature, it gave a median of about 0.75 of the measured value, and 0.6 to 1.15 for eight in ten. Most bulk selenides read about 0.7, as did Ge₂Sb₂Te₅, the best-measured film, while one laboratory's films and two Te-rich glasses mostly read high. It followed the changes among bulk Ge–Ga–Se glasses, but among like tellurides it did worse than assuming none. Other temperatures are unchecked, and many such glasses soften or crystallise below 600 K.", "at_300_k_w_per_m_k": 0.106, "along_x_y_and_z_at_300_k_w_per_m_k": [0.114, 0.107, 0.0959], "by_temperature_w_per_m_k": {"100 K": 0.0998, "150 K": 0.103, "200 K": 0.105, "250 K": 0.105, "300 K": 0.106, "400 K": 0.106, "500 K": 0.106, "600 K": 0.106}}, "run_times": ["r²SCAN+rVV10 relaxation, perturbation theory and Allen–Feldman sums in our DFT code (98 atoms): 1,524 s on 16 vCPUs (Intel Xeon)."]}